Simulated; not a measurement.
{"formula": "Pr2H4S", "space_group": "R-3m", "property": "refractive index and optical absorption", "method": {"name": "r²SCAN by independent particles, moved to HSE06's gap, without excitons, local fields, phonons or spin–orbit coupling", "program": "our DFT code", "known_error": "We have no test with 4f electrons held in the core, and in our tests on 54 other crystals with direct gaps over 1.2 eV, it missed the refractive index measured below the gap by 3% on average."}, "notes": ["The 4f electrons of Pr are held in the core, so every transition from or to them is missing, and the real crystal can absorb light below these onsets.", "The onsets share the error of HSE06's gap. In our tests on six semiconductors with 4f electrons in the core, HSE06's gap was narrower than the measured one, mostly an edge of absorption, by 0.35 eV on average and by up to 0.6.", "The remaining notes are on the crystal's structure and ground state.", "Pr is calculated as trivalent, with its 4f electrons held in the core, so their moment and levels are left out. Its PAW file is pslibrary's, regenerated with an added f projector that was set by agreement with VASP.", "The gap in r²SCAN is typically 20 to 30% too narrow, by our tests."], "values": {"refractive_index_at_long_wavelengths": 2.55, "electronic_permittivity": 6.5, "refractive_index_at_589_nm": 2.84, "refractive_index_at_589_nm_by_polarisation": {"across c": 2.96, "along c": 2.58}, "birefringence_at_long_wavelengths": 0.179, "birefringence_at_589_nm": 0.377, "abbe_number": null, "onset_of_direct_absorption_at_1_per_μm_eV": 2.21, "onset_above_band_gap_eV": 0.14, "onset_of_direct_absorption_at_10_per_μm_eV": 3.13, "direct_absorption_at_589_nm_per_μm": 0, "efficiency_of_an_ideal_solar_cell_0.5_μm_thick_by_direct_absorption_percent": 16.8}, "structure": {"cell": {"a": 3.945, "c": 21.842}, "sites": [["Pr", "6c", 0, 0, 0.2451], ["H", "6c", 0, 0, 0.1368], ["H", "6c", 0, 0, 0.4315], ["S", "3a", 0, 0, 0]], "relaxed_in": "r²SCAN", "starting_structure": "a guess, made by putting other elements into another crystal's structure, and relaxing or resizing it with learned potentials"}, "ground_state": {"method": "r²SCAN", "program": "our DFT code", "energy_above_hull_meV_per_atom": 0, "magnetic_order_without_4f_moments": "none"}, "notes_on_the_results": {"notes": ["Every transition is moved up by 0.37 eV, which makes the least direct gap 2.21 eV, as in HSE06. The band gap in HSE06 is 2.07 eV, and without phonons nothing is absorbed between the two.", "The transition across r²SCAN's least direct gap, at Γ, is allowed: its Kane energy 2|p|²/m is 11.37 eV, as a mean over polarisations (17 across c and 0.00 along c). That is summed over the 2 transitions within about 0.03 eV of the lowest.", "Some polarisation reaches 1 per μm at 2.21 eV, and at 2.61 eV all of them do, a spread of 0.40 eV. By axis, it is first reached at 2.21 eV across c and 2.61 eV along c.", "Up to 9 eV, the mean ε₂, smoothed by 0.1 eV, has peaks of 1.5 at 2.4 eV, 10 at 5.8 eV and 9.8 at 6.9 eV.", "The mean index rises by 0.0731 from 656 to 486 nm, for an Abbe number of 25.2, which doesn't count, since the crystal absorbs at or near those wavelengths.", "Sunlight (AM1.5G) offers 13.0 mA/cm² above the band gap of 2.07 eV, of which a film 500 nm thick on a mirror, with no reflection at its front, absorbs 10.4 by direct transitions. With only the radiative loss of a perfect absorber with that gap, a film's efficiency would be 16.8%."]}, "run_times": {"this_property": ["Our DFT code, HSE06 single point with band energies (7 atoms, 108 k-points, bands at 3 k-points): 31 s on 16 vCPUs (Intel Xeon).", "Our DFT code, r²SCAN single point with independent-particle optics, 2 runs (7 atoms, 196 k-points): 7 s (1 k-point for the optics, 21 empty bands) and 51 s (32 empty bands, k·p interpolation between the k-points) on 4 vCPUs (Intel Xeon).", "Together these used 12 vCPU-minutes."]}}